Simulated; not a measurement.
{"material": "amorphous Ta₅₂Ga₃₅Nb₁₃ oxide", "nominal_atomic_percent": {"Ga": 11.11, "Nb": 4.13, "O": 68.25, "Ta": 16.51}, "how_its_cells_were_made": "The learned potential PET-MAD-S 1.6 cooled 6 melts of about 101 atoms (starting temperature 4100 to 4500 K) at 90 to 99 K/ps, with its pressure corrected to DFT's, to 45% of their starting temperature, and then to 300 K in a few ps. VASP, in r²SCAN+rVV10 without spin, then relaxed each glass's atoms and volume at 0 K. Springs kept the hot anions from pairing. So fast a quench leaves more disorder than a real glass has, and the composition may really crystallise or unmix.", "cell": "Number 4 of 6. One cell's values scatter about the glass's.", "atoms_in_the_cell": {"Ga": 11, "Nb": 4, "O": 69, "Ta": 17}, "structure": {"method": "A learned potential's quench, last relaxed in r²SCAN+rVV10 by our DFT code.", "cubic_cell_side_angstrom": 11.08, "positions_angstrom": {"Ga": [[2.51, 8.99, 5.89], [7.48, 2.16, 10.21], [10.12, 0.19, 2.32], [6.37, 5.35, 7.8], [4.69, 2.93, 9.68], [1.37, 2.61, 3.31], [6.12, 2.24, 6.98], [0.68, 6.0, 10.39], [4.5, 8.09, 8.13], [10.07, 0.39, 10.07], [2.51, 8.21, 0.76]], "Nb": [[4.21, 9.4, 3.16], [10.51, 3.24, 8.73], [4.17, 10.95, 0.15], [6.03, 10.08, 5.77]], "O": [[9.2, 2.13, 9.69], [1.08, 3.85, 7.68], [9.6, 7.66, 9.35], [0.67, 4.14, 10.35], [4.19, 5.1, 3.83], [5.85, 10.52, 3.69], [5.4, 10.39, 9.84], [3.15, 2.5, 3.8], [9.66, 8.25, 6.83], [6.18, 2.09, 8.91], [5.95, 10.11, 1.19], [4.67, 1.62, 11.08], [0.87, 6.47, 3.39], [10.61, 0.55, 0.68], [7.38, 0.84, 0.42], [5.11, 7.89, 4.34], [1.06, 8.8, 1.65], [2.14, 0.57, 7.65], [1.2, 1.98, 5.69], [0.32, 3.93, 4.16], [2.83, 9.0, 7.83], [8.46, 10.69, 9.44], [8.39, 0.59, 2.94], [9.62, 4.84, 8.85], [0.17, 10.21, 9.24], [2.34, 6.51, 0.07], [10.3, 9.74, 3.36], [10.04, 2.48, 7.09], [4.04, 10.01, 5.33], [2.97, 5.74, 8.72], [0.22, 6.08, 6.21], [7.77, 6.46, 7.97], [2.84, 7.04, 5.98], [6.6, 4.31, 3.07], [8.03, 6.44, 1.16], [11.05, 1.36, 3.5], [0.71, 9.08, 5.38], [5.64, 2.04, 2.42], [3.04, 4.36, 6.3], [9.86, 0.03, 5.74], [8.78, 9.39, 0.76], [5.36, 4.69, 9.28], [5.03, 6.53, 7.17], [6.66, 0.59, 6.36], [6.38, 5.67, 5.3], [5.71, 9.17, 7.32], [9.95, 7.57, 4.25], [1.6, 2.6, 1.48], [5.96, 2.93, 5.04], [2.47, 0.66, 10.44], [3.4, 3.94, 10.93], [7.28, 3.68, 0.16], [0.57, 6.42, 8.58], [7.72, 9.31, 5.18], [10.61, 6.76, 0.48], [9.09, 5.3, 5.96], [5.25, 5.63, 0.84], [2.94, 9.43, 10.51], [8.92, 5.07, 3.54], [0.52, 1.83, 9.57], [4.69, 7.45, 9.81], [8.72, 2.66, 4.85], [2.53, 8.8, 3.84], [7.11, 3.83, 7.0], [7.24, 8.14, 10.27], [3.02, 2.7, 8.91], [4.3, 2.02, 6.73], [3.6, 10.81, 2.02], [4.04, 8.17, 1.79]], "Ta": [[1.89, 2.68, 10.75], [10.35, 1.77, 5.33], [0.66, 8.35, 3.42], [7.73, 4.33, 4.95], [4.61, 6.36, 5.2], [10.53, 5.59, 4.45], [1.95, 10.44, 9.01], [1.86, 5.62, 7.2], [4.82, 3.27, 3.66], [7.16, 9.96, 10.54], [4.04, 5.8, 10.34], [9.01, 7.68, 0.06], [6.89, 5.0, 1.35], [9.59, 9.24, 5.28], [2.55, 2.48, 7.01], [9.61, 6.57, 7.79], [6.72, 0.52, 2.25]]}}, "density": {"method": "The volume that VASP's r²SCAN+rVV10 gave after the learned potential's quench.", "known_error": "It was 4% from the measured density (root mean square) in 45 oxide glasses and dense films.", "g_per_cm3": 6.49}, "thermal_conductivity": {"method": "Calculated by the harmonic theory of Allen and Feldman, in r²SCAN+rVV10 without spin, by our plane-wave PAW DFT code. That relaxed the cell's atoms again at its volume, to 0.003 eV/Å, and found its force constants by perturbation theory, at 500 eV and Γ. They were interpolated to 4×4×4 wavevectors, with the long-ranged forces of the Born charges. A mode's diffusivity sums its couplings to the others by the heat flux, and we gave that sum's delta function a Gaussian's standard deviation of 1.1 meV, which is four spacings of the lower half of the modes. The modes have Bose–Einstein statistics, and the structure is frozen at every temperature. Anharmonicity, the long free paths of sound waves, any electrons' heat and a film's interfaces are left out.", "known_error": "It usually reads low, and it failed its check on films. For about 55 bulk oxide glasses at room temperature, it gave a median 0.8 of the measured value, and 0.65 to 1.1 for eight in ten. About a quarter of those were measured as diffusivities, which we multiplied by our own heat capacities. For 19 oxide and nitride films the median was 0.8 too, but that range was 0.5 to 1.6, and it predicted the changes between one laboratory's films no better than assuming none. In–Zn and In–Ga–Zn oxides read 0.45 to 0.75, and no oxide of Hf or Zr could be checked. Other temperatures are nearly unchecked, and the cold values can be much lower still, as Si₃N₄'s was at 100 K.", "at_300_k_w_per_m_k": 0.687, "along_x_y_and_z_at_300_k_w_per_m_k": [0.759, 0.694, 0.607], "by_temperature_w_per_m_k": {"100 K": 0.354, "150 K": 0.478, "200 K": 0.568, "250 K": 0.636, "300 K": 0.687, "400 K": 0.754, "500 K": 0.794, "600 K": 0.819}}, "dielectric_response": {"method": "Perturbation theory in r²SCAN+rVV10 by our DFT code, on a shifted 2×2×2 mesh, with the ions' part from the harmonic modes at Γ. One soft mode can dominate that part in a cell.", "known_error": "These weren't themselves checked against measurements. In 356 oxide cells both constants were a median 2% above those of a method in VASP, whose static constant erred by about 25% against measured oxides. That one was 1.6 to 1.8 times too high for five of nine films with much La or Zr, and only 0.4 to 0.6 of the four highest measured constants, those of Nb₂O₅, SrTa₂O₆, LaLuO₃ and a bismuth borate.", "electronic_dielectric_constant": 4.06, "static_dielectric_constant": 15.3, "mean_born_charges_e": {"Ga": 3.34, "Nb": 5.81, "O": -2.32, "Ta": 5.88}}, "run_times": ["r²SCAN+rVV10 relaxation, perturbation theory with a field and Allen–Feldman sums in our DFT code (101 atoms): 473 s on 16 vCPUs (AMD EPYC)."]}